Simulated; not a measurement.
{"formula": "CrCoGaC", "space_group": "P-3m1", "property": "altermagnetism and spin splitting", "method": {"name": "r²SCAN", "program": "dft", "known_error": "Its classing of a given order agreed with a second analysis for all 137 antiferromagnets in our tests, so it is as sure as the calculated order and structure."}, "notes": ["The remaining notes are on the crystal's structure and ground state.", "r²SCAN puts the magnetic metals Cr, Fe and Co too low in energy beside many of their compounds, so one that has been made can seem unstable, most of all where that element is among its competing phases.", "r²SCAN can give a metal moments that are too large, or that the real one lacks, and can choose the wrong order."], "caution": "The crystal's structure or ground state is in some doubt; see the notes after the results.", "values": {"is_altermagnet": false, "largest_spin_moment_within_a_sphere_μB": 1.23}, "structure": {"cell": {"a": 2.863, "c": 12.129}, "sites": [["Cr", "2d", "1/3", "2/3", 0.0894], ["Co", "2d", "1/3", "2/3", 0.4219], ["Ga", "2d", "1/3", "2/3", 0.74], ["C", "1a", 0, 0, 0], ["C", "1b", 0, 0, 0.5]], "relaxed_in": "r²SCAN", "starting_structure": "a calculated one from the Open Quantum Materials Database"}, "ground_state": {"method": "r²SCAN", "program": "dft", "energy_above_hull_meV_per_atom": 105, "magnetic_order": "antiferromagnetic"}, "notes_on_the_results": {"notes": ["In the calculated order, spins are opposed in 2/3 of the Cr–Cr pairs at 2.73 Å and in 2/3 at 2.86 Å. The real crystal's pattern can be another.", "It isn't an altermagnet, since a translation takes one spin's atoms to the other's, which makes the two spins' bands the same at every k-point. None of the orders that were searched is one.", "The remaining notes are on the crystal's structure and ground state.", "In its magnetic order, a distortion strains the crystal by up to 0.5% and shifts atoms by up to 0.04 Å, which is averaged out in the structure that is given."]}}